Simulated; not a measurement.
{"formula": "CsAgBiCl6", "space_group": "C2", "property": "relaxed structure and formation energy", "method": {"name": "r²SCAN+rVV10", "program": "dft"}, "notes": ["A learned potential took the relaxation's first steps, and DFT finished it. No distortion of lower symmetry was looked for, except any that an order of spins or orbitals brings, so the crystal may be unstable against one.", "The values with spin–orbit coupling rest on a further run, with no atom moved and the spins started along c. All the others leave it out. In our tests on four compounds of Pb, formation energies lay 0.12 eV per atom below measured enthalpies on average without the coupling, and 0.03 below with it.", "The hull is built from a list of measured and predicted phases of these elements, in the same method. Most of those were relaxed by a learned potential and then loosely by DFT, which in a few left the potential's cell as it was.", "In our tests the cohesive energies of 22 transition metals missed by 0.4 eV per atom on average, and a compound carries its elements' errors in proportion.", "Without spin–orbit coupling, which lowers free atoms of Tl, Pb, Bi and Po, the cohesive energy is too high.", "A label such as Cl1 counts that element's sites, in the structure's order.", "The formation energy is relative to bcc Cs, fcc Ag, rhombohedral Bi and Cl₂ molecules.", "Our list of phases has no other structure of this formula, so none was compared.", "Its gap is called direct or indirect in the zone of the magnetic cell, which is twice as large as the crystal's primitive cell and folds its bands.", "Without a U, the gap in r²SCAN+rVV10 of a compound with moments on an open d shell can be several times too narrow.", "r²SCAN+rVV10 can choose the wrong magnetic order, or give one to a crystal that really has none."], "caution": "Some of these results are doubtful; see the notes after them.", "values": {"formation_energy_eV_per_atom": -1.251, "energy_above_hull_meV_per_atom": 80, "cohesive_energy_eV_per_atom": 2.85, "band_gap_eV": 0.69, "gap_is_direct": false, "least_direct_gap_eV": 0.76, "density_g_per_cm3": 3.51, "volume_Å3_per_atom": 34.81, "magnetic_order": "antiferromagnetic", "kind_of_order_is_decided_in_this_method": false, "net_moment_μB_per_formula_unit": 0.0, "formation_energy_with_spin_orbit_eV_per_atom": -1.203, "band_gap_with_spin_orbit_eV": 0.68, "dimensions_of_bonding": 3, "is_polar": true, "nearest_neighbours_Å": {"Ag–Cl": 2.46, "Bi–Cl": 2.61, "Cs–Cl": 3.41}, "neighbours": {"Cs": "6 Cl (2 at 3.41, 2 at 3.42 and 2 at 3.45 Å) [CsCl₆ octahedron, angles 79 to 111°]", "Ag": "6 Cl (2 at 2.46, 2 at 2.48 and 2 at 2.98 Å) [AgCl₆ octahedron, uneven bonds, angles 83 to 100°]", "Bi": "6 Cl (2 at 2.61, 2 at 2.75 and 2 at 2.82 Å) [BiCl₆ octahedron, angles 76 to 105°]", "Cl1": "1 Ag at 2.46 Å, 1 Bi at 2.82 Å (Ag–Cl–Bi 97°) and 1 Cs at 3.41 Å", "Cl2": "1 Bi at 2.61 Å, 1 Ag at 2.98 Å (Bi–Cl–Ag 91°) and 1 Cs at 3.45 Å", "Cl3": "1 Ag at 2.48 Å, 1 Bi at 2.75 Å (Ag–Cl–Bi 100°) and 1 Cs at 3.42 Å"}, "shortest_distances_of_other_pairs_Å": {"Ag–Bi": 3.97}, "lowest_mixture_of_other_formulas": [{"formula": "CsAgCl3", "space_group": "I4/mmm", "share_of_atoms": 0.556, "formation_energy_eV_per_atom": -1.413, "structure_is_from": "the Materials Project"}, {"formula": "BiCl3", "space_group": "Cmc2_1", "share_of_atoms": 0.444, "formation_energy_eV_per_atom": -1.23, "structure_is_from": "our own calculations"}], "energy_above_that_mixture_meV_per_atom": 80}, "structure": {"cell": {"a": 7.125, "b": 11.625, "c": 7.58, "beta": 93.67}, "sites": [["Cs", "2a", 0, 0, 0], ["Ag", "2b", 0, 0.6842, 0.5], ["Bi", "2b", 0, 0.3428, 0.5], ["Cl", "4c", 0.1227, 0.5345, 0.7052], ["Cl", "4c", 0.1772, 0.2064, 0.7287], ["Cl", "4c", 0.177, 0.8324, 0.6785]], "relaxed_in": "r²SCAN+rVV10", "before_relaxation": {"source": "a calculated one from the Alexandria database", "space_group": "C2", "cell": {"a": 7.356, "b": 11.975, "c": 7.677, "beta": 93.69}, "sites": [["Cs", "2a", 0, 0, 0], ["Ag", "2b", 0, 0.6799, 0.5], ["Bi", "2b", 0, 0.3403, 0.5], ["Cl", "4c", 0.1151, 0.5309, 0.7044], ["Cl", "4c", 0.1682, 0.2071, 0.7282], ["Cl", "4c", 0.1804, 0.8257, 0.6732]]}}, "notes_on_the_results": {"notes": ["The lowest orders that were compared lie within 1 meV per magnetic atom of each other, so in this method the crystal would order only below about 10 K, if at all, unless other pairs of spins couple more strongly.", "Through its 6 Cl, Ag shares edges with 3 Bi. Through its 6 Cl, Bi shares edges with 3 Ag. That count leaves out Cs.", "The magnetic order is undecided, since the lowest states are too close to rank with confidence.", "The gap depends on the order: in r²SCAN+rVV10 and on the same k-points, another state, with a net moment of 1.0 μB per formula unit, has a gap that is 0.11 eV narrower.", "Spin–orbit coupling changes the gap by at most a third, and on average narrows the direct gaps by under a third of the least one, so the bands are taken not to be inverted by it."], "on_the_method": {"known_error": "On compounds with a large volume per atom in our tests, it missed measured formation enthalpies by 0.06 eV per atom and volumes by 1.7% on average. Its competing phases and elements may have used any of our builds. Put on one zero, their energies agreed within 0.13 meV per atom in nine of ten, but about one magnetic run in fifty ended in another state."}}, "run_times": {"relaxation_and_ground_state": ["The learned potential PET-MAD, first guess at the structure, which DFT may not use (9 atoms): 12 s on 4 vCPUs (AMD EPYC).", "r²SCAN+rVV10 single point, 4 runs (9 atoms): from 9 s (60 k-points, light settings) to 15 s (64 k-points, spin-polarised, light settings) on 4 vCPUs (AMD EPYC), summing to 53 s.", "r²SCAN+rVV10 single point, 8 runs (spin-polarised): from 6 s to 19 s (both of those: 18 atoms, 32 k-points, light settings) on 16 vCPUs, summing to 1.7 min.", "r²SCAN+rVV10 relaxation (9 atoms, 60 k-points, spin-polarised, 11 steps): 43 s on 16 vCPUs (Intel Xeon).", "r²SCAN+rVV10 single point with band energies, 3 runs (18 atoms, spin-polarised): from 28 s (24 k-points, bands at 11 k-points) to 60 s (80 k-points, bands at 42 k-points) on 16 vCPUs, summing to 2.1 min.", "r²SCAN+rVV10+SOC single point with band energies, 2 runs (18 atoms, 24 k-points): 56 s (bands at 11 k-points) and 64 s (with a search for the band edges over many further k-points) on 16 vCPUs (Intel Xeon).", "Together these used 1.8 vCPU-hours."]}}